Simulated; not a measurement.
{"formula": "WFeAl", "space_group": "I4mm", "property": "optical response and colour of a metal", "method": {"name": "r²SCAN", "program": "dft", "known_error": "In our tests on 21 metals, its reflectance near 633 nm missed the measured one by 4 percentage points in the median, but by 19 to 28 in copper, TiN and AuAl₂, and in an earlier test by 38 in VN."}, "notes": ["The spectrum is that of independent particles, without local fields or spin–orbit coupling. The free electrons' damping isn't calculated, but taken as 0.1 eV. The transitions between bands are smeared by 0.1 eV, and their lifetimes, which would smooth peaks and dips, are left out.", "A reflectance is a flat surface's at normal incidence, and the colour is that of its mirror reflection in daylight. They and ε are means over polarisations. The film is free-standing and has that mean ε, and the sunlight is AM1.5G. The sphere is far smaller than the wavelength, and a value for a range is a mean over photon energy.", "These are the figures of the magnetic order that is given, and can change much with that order. The plasma energy and colour can be far off if the moments are false.", "The lowest plasmon is taken as the first energy at which ε₁ rises through zero with an ε₂ under 2, or under 5 if that zero is sharp. The strongest peak of energy loss can lie far higher. Over 8 eV ε₁ often grazes zero, so the plasmon can be many eV wide, and another zero could have counted. Its energy hasn't been tested against measurement.", "The remaining notes are on the crystal's structure and ground state.", "r²SCAN puts the magnetic metals Cr, Fe and Co too low in energy beside many of their compounds, so one that has been made can seem unstable, most of all where that element is among its competing phases.", "r²SCAN can give a metal moments that are too large, or that the real one lacks, and can choose the wrong order."], "values": {"unscreened_plasma_energy_of_free_electrons_eV": 4.04, "polarisation_of_plasmon_and_onset": "across c", "lowest_plasmon_eV": 21.75, "interband_onset_eV": null, "reflectance_percent": {"450 nm": 52, "550 nm": 50, "633 nm": 52, "650 nm": 53}, "permittivity_at_633_nm": {"ε1": 10, "ε2": 24}, "interband_ε2": {"0.5 eV": 26, "0.75 eV": 29, "1 eV": 24, "1.25 eV": 19, "1.5 eV": 20, "2 eV": 23, "3 eV": 25, "5 eV": 12}, "colour_CIELAB": {"L*": 77, "a*": 0, "b*": -1, "C*": 1}, "sunlight_absorbed_by_an_opaque_piece_percent": 47, "daylight_through_a_10_nm_film_percent": 18, "width_of_hyperbolic_range_eV": null, "absorption_of_a_small_sphere_in_water_um2_per_um3": {"400 to 700 nm": 8.8, "700 to 1350 nm": 4.2}, "mean_interband_ε2_from_800_to_2500_nm": 23}, "structure": {"cell": {"a": 2.873, "c": 9.778}, "sites": [["W", "2a", 0, 0, 0], ["Fe", "2a", 0, 0, 0.3412], ["Al", "2a", 0, 0, 0.6908]], "relaxed_in": "r²SCAN", "starting_structure": "a calculated one from the Alexandria database"}, "ground_state": {"method": "r²SCAN", "program": "dft", "energy_above_hull_meV_per_atom": 117, "magnetic_order": "antiferromagnetic"}, "notes_on_the_results": {"notes": ["The free electrons' plasma energy is 4.04 eV (4.4 across c and 3.1 along c). The plasmon is given for light polarised across c, where the crystal conducts best. That polarisation's ε₁ first rises through zero at 0.74 eV, but with an ε₂ of 28 that is too damped to count as a plasmon. The lowest zero that is sharp, or has little loss, is the plasmon at 21.75 eV.", "Up to 8 eV, the mean ε₂ of the transitions between bands has a local peak of 26 at 1.8 eV. For light polarised across c, the ε₂ of the transitions between bands is already over 1 at 0.3 eV, the lowest energy that is looked at, so no onset is given. A clear window, in which it stays under 1 just above the plasmon, is looked for only where the plasmon lies under 5 eV.", "At 633 nm, depending on the polarisation, the reflectance runs from 51 to 54%, a contrast of 4 points by the unrounded values.", "The absorption of a small sphere of it in water has no strong, clear peak between 0.5 and 5 eV, but rises to 43 μm² per μm³ by 5 eV. The sphere's plasmon needs ε₁ near −3.5 and a small ε₂.", "From 3.32 eV to 4.17 eV, ε₁ is negative for one polarisation and positive for another, and that is the widest of several such stretches. But to count as hyperbolic it has to be larger in size than ε₂ in both, and no such range is 0.05 eV wide. Within that stretch it comes nearest at 3.51 eV, where ε is −6.1 + 23i across c and 5.4 + 19i along c.", "The order of its spins splits polarisations that the structure makes alike, so its contrast between polarisations and any hyperbolic range may owe something to that order, and aren't given as values."]}, "run_times": {"this_property": ["r²SCAN single point with independent-particle optics (6 atoms, 1,050 k-points, 525-point k-mesh for the optics, 80 bands, k·p interpolation between the k-points, spin-polarised): 81 s on 4 vCPUs (AMD EPYC)."]}}